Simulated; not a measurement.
{"formula": "Th2Re2Si2C", "space_group": "C2/m", "property": "Bader charges", "method": {"name": "r²SCAN, with Bader's analysis of the density", "program": "our DFT code", "known_error": "In our tests on over 100 crystals, our DFT code's and VASP's mean charges of an element differed by 0.01 e in the median, and by about 0.3 e at most, in perchlorates, where our DFT code's match a calculation with all the electrons."}, "notes": ["A Bader charge is not an oxidation state: in a salt it's usually smaller, and in an alloy it also counts how the atoms share the space.", "Our own script averages the atoms' charges, and gives any maximum of the density on a bond between two like atoms of a non-metal or metalloid to those atoms.", "Electrons between the atoms, as in an electride, count as an atom's unless the density has a maximum there.", "The values leave out spin–orbit coupling."], "values": {"mean_charges_e": {"Th": 1.77, "Re": -0.58, "Si": -0.44, "C": -1.5}, "mean_basin_volumes_Å3": {"Th": 21.6, "Re": 20.0, "Si": 17.3, "C": 12.0}}, "structure": {"cell": {"a": 11.156, "b": 4.236, "c": 7.018, "beta": 128.49}, "sites": [["Th", "4i", 0.4381, 0, 0.1736], ["Re", "4i", 0.2065, 0, 0.3075], ["Si", "4i", 0.1608, 0, 0.6076], ["C", "2a", 0, 0, 0]], "relaxed_in": "r²SCAN", "starting_structure": "a calculated one from the Open Quantum Materials Database"}, "ground_state": {"method": "r²SCAN", "program": "our DFT code", "energy_above_hull_meV_per_atom": 0, "magnetic_order": "none"}, "run_times": {"this_property": ["Our DFT code, r²SCAN single point with Bader charges (7 atoms, 672 k-points): 42 s on 4 vCPUs (AMD EPYC)."]}}